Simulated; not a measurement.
{"formula": "Sc3S4", "space_group": "C2/m", "property": "relaxed structure and formation energy", "method": {"name": "r²SCAN", "program": "dft", "known_error": "On compounds other than oxides and halides in our tests, it missed measured formation enthalpies by 0.06 eV per atom and volumes by 1.6% on average. Its competing phases and elements may have used any of our builds. Put on one zero, their energies agreed within 0.13 meV per atom in nine of ten, but about one magnetic run in fifty ended in another state."}, "notes": ["A learned potential took the relaxation's first steps, and DFT finished it. No distortion of lower symmetry was looked for, except any that an order of spins or orbitals brings, so the crystal may be unstable against one.", "The hull is built from a list of measured and predicted phases of these elements, in the same method. Most of those were relaxed by a learned potential and then loosely by DFT, which in a few left the potential's cell as it was.", "In our tests the cohesive energies of 22 transition metals missed by 0.4 eV per atom on average, and a compound carries its elements' errors in proportion.", "The states at the Fermi level are averaged over about 0.1 eV.", "A label such as Sc1 counts that element's sites, in the structure's order.", "The formation energy is relative to hcp Sc (ferromagnetic in r²SCAN, unlike the real metal; the moments lower that metal by about 40 meV per Sc atom) and orthorhombic S₈."], "values": {"formation_energy_eV_per_atom": -2.173, "energy_above_hull_meV_per_atom": 45, "cohesive_energy_eV_per_atom": 5.59, "band_gap_eV": 0.0, "states_at_fermi_level_per_eV_per_atom": 0.38, "unenhanced_sommerfeld_coefficient_mJ_per_K2_per_mol_of_atoms": 0.9, "density_g_per_cm3": 3.04, "volume_Å3_per_atom": 20.56, "magnetic_order": "none", "dimensions_of_bonding": 3, "is_polar": false, "nearest_neighbours_Å": {"Sc–S": 2.54}, "neighbours": {"Sc1": "6 S (2 at 2.58 and 4 at 2.63 Å) and 2 Sc at 3.23 Å [ScS₆ octahedron, angles 85 to 95°]", "Sc2": "6 S at 2.54 to 2.66 Å and 1 Sc at 3.23 Å [ScS₆ octahedron, angles 84 to 98°]", "S1": "4 Sc (2 at 2.54, 1 at 2.58 and 1 at 2.60 Å)", "S2": "5 Sc (1 at 2.61, 2 at 2.63 and 2 at 2.66 Å)"}, "lowest_mixture_of_other_formulas": [{"formula": "Sc5S6", "space_group": "C2/m", "share_of_atoms": 0.524, "formation_energy_eV_per_atom": -2.213, "structure_is_from": "Alexandria"}, {"formula": "Sc2S3", "space_group": "Fddd", "share_of_atoms": 0.476, "formation_energy_eV_per_atom": -2.197, "structure_is_from": "the Materials Project"}], "energy_above_that_mixture_meV_per_atom": 33}, "structure": {"cell": {"a": 13.628, "b": 3.684, "c": 6.433, "beta": 117}, "sites": [["Sc", "2a", 0, 0, 0], ["Sc", "4i", 0.2656, 0, 0.2767], ["S", "4i", 0.1242, 0, 0.444], ["S", "4i", 0.3658, 0, 0.0141]], "relaxed_in": "r²SCAN", "before_relaxation": {"source": "a calculated one from the Alexandria database", "space_group": "C2/m", "cell": {"a": 13.692, "b": 3.691, "c": 6.442, "beta": 117.03}, "sites": [["Sc", "2a", 0, 0, 0], ["Sc", "4i", 0.2646, 0, 0.276], ["S", "4i", 0.1244, 0, 0.4444], ["S", "4i", 0.3663, 0, 0.0155]]}}, "notes_on_the_results": {"notes": ["Through its 6 S, Sc1 shares faces with 2 Sc, edges with 2 Sc, and corners with 12 Sc (Sc–S–Sc 127 to 136°). Through its 6 S, Sc2 shares a face with 1 Sc, edges with 6 Sc, and corners with 6 Sc (Sc–S–Sc 127 to 136°).", "The crystal lies 45 meV per atom above another structure of this formula, one built by analogy with a form of Sc₃Se₂S₂, in space group C2/m too but with its atoms arranged differently. That structure has a formation energy of −2.217 eV per atom and 20.2 Å³ per atom, and is listed with 7 atoms in its primitive cell. On its own mesh of k-points, that structure's gap is zero in r²SCAN.", "No lower state came from starting with parallel or opposed spins."]}, "run_times": {"relaxation_and_ground_state": ["The learned potential PET-MAD, first guess at the structure, which DFT may not use (7 atoms): 15 s on 4 vCPUs (AMD EPYC).", "r²SCAN single point, 9 runs (7 atoms): from 8 s (240 k-points, light settings) to 14 s (240 k-points, spin-polarised, light settings) on 4 vCPUs (AMD EPYC), summing to 96 s.", "r²SCAN single point, 5 runs: from 8 s (7 atoms, 648 k-points) to 17 s (14 atoms, 144 k-points, spin-polarised, light settings) on 16 vCPUs (AMD EPYC), summing to 55 s.", "r²SCAN relaxation (7 atoms, 288 k-points, 4 steps): 8 s on 16 vCPUs (AMD EPYC).", "r²SCAN single point with band energies (7 atoms, 324 k-points, bands at 414 k-points): 10 s on 16 vCPUs (AMD EPYC).", "Together these used 27 vCPU-minutes."]}}